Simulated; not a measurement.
{"formula": "Nb2CAs", "space_group": "P6_3/mmc", "property": "the optical frequencies, with the atoms that move in each", "method": {"name": "lattice dynamics at Γ, starting from the crystal as relaxed in RPBE", "program": "our DFT code", "run_in": "RPBE", "as_run": ["Our DFT code calculated the vibrations at Γ by perturbation theory in RPBE, for the relaxed crystal."], "in_general": "The harmonic frequencies at the zone centre of the primitive cell are calculated in the ground state's own method and magnetic order, for a metal or an insulator. They leave out the longitudinal shift, anharmonicity and the rest of the zone, so they can't show that a crystal is stable. Against 15 or more crystals' measurements, r²SCAN's and HSE06's highest frequency was typically 2 or 3% off, more if soft. Our DFT code gives the force constants, or VASP the forces on displaced atoms, from which our own scripts take them. The scripts impose the crystal's symmetry and the acoustic sum rule, and find the modes."}, "notes": ["Our DFT code calculated the vibrations at Γ by perturbation theory in RPBE, for the relaxed crystal."], "structure": {"cell": {"a": 3.352, "c": 12.05}, "sites": [["Nb", "4f", "1/3", "2/3", 0.5939], ["C", "2a", 0, 0, 0], ["As", "2c", "1/3", "2/3", 0.25]], "relaxed_in": "RPBE", "starting_structure": "a calculated one from the Materials Project"}, "values": {"lowest_optical_vibration_at_Γ_in_cm⁻¹": 107, "highest_vibration_at_Γ_without_the_longitudinal_shift_in_cm⁻¹": 589}, "notes_on_the_results": {"notes": ["Optical vibrations at Γ in cm⁻¹, each with the element that has the largest share of its kinetic energy: 107 (×2, 94% Nb), 128 (×2, 67% As), 144 (97% Nb), 185 (63% As), 187 (×2, 100% Nb), 193 (×2, 73% As), 225 (×2, 67% Nb), 244 (71% As), 271 (100% Nb), 274 (63% Nb), 519 (96% C), 520 (97% C), 580 (×2, 94% C), 589 (×2, 94% C).", "Each element's frequency in cm⁻¹, if one of its atoms moved in every primitive cell, all in step, with the other atoms held, as a root mean square over sites and directions: Nb 195, C 549 and As 185. That leaves out the forces between an atom and its own copies, the nearest 3.4 Å away, so an atom that moved alone could be far faster. The root mean square of all the frequencies at Γ, with the three acoustic ones as zero, is 321 cm⁻¹."]}, "run_times": {"this_calculation": ["Our DFT code, RPBE DFPT Γ-point phonons with their ground state (8 atoms, 900 k-points): 46 s on 16 vCPUs (AMD EPYC)."]}}